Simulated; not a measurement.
{"formula": "Ti4Mn3Co", "space_group": "P4/mmm", "property": "optical response and colour of a metal", "method": {"name": "r²SCAN", "program": "dft", "known_error": "In our tests on 21 metals, its reflectance near 633 nm missed the measured one by 4 percentage points in the median, but by 19 to 28 in copper, TiN and AuAl₂, and in an earlier test by 38 in VN."}, "notes": ["The spectrum is that of independent particles, without local fields or spin–orbit coupling. The free electrons' damping isn't calculated, but taken as 0.1 eV. The transitions between bands are smeared by 0.1 eV, and their lifetimes, which would smooth peaks and dips, are left out.", "A reflectance is a flat surface's at normal incidence, and the colour is that of its mirror reflection in daylight. They and ε are means over polarisations. The film is free-standing and has that mean ε, and the sunlight is AM1.5G. The sphere is far smaller than the wavelength, and a value for a range is a mean over photon energy. The dip is the lowest clear local minimum from 390 to 750 nm, and its place is only rough.", "These are the figures of the magnetic order that is given, and can change much with that order. The plasma energy and colour can be far off if the moments are false.", "The lowest plasmon is taken as the first energy at which ε₁ rises through zero with an ε₂ under 2, or under 5 if that zero is sharp. The strongest peak of energy loss can lie far higher. Over 8 eV ε₁ often grazes zero, so the plasmon can be many eV wide, and another zero could have counted. Its energy hasn't been tested against measurement.", "The remaining notes are on the crystal's structure and ground state.", "r²SCAN puts the magnetic metals Cr, Fe and Co too low in energy beside many of their compounds, so one that has been made can seem unstable, most of all where that element is among its competing phases.", "r²SCAN can give a metal moments that are too large, or that the real one lacks, and can choose the wrong order."], "structure": {"cell": {"a": 2.993, "c": 11.993}, "sites": [["Ti", "2g", 0, 0, 0.1345], ["Ti", "2g", 0, 0, 0.3752], ["Mn", "1c", 0.5, 0.5, 0], ["Mn", "2h", 0.5, 0.5, 0.2541], ["Co", "1d", 0.5, 0.5, 0.5]], "relaxed_in": "r²SCAN", "starting_structure": "a guess, made by putting other elements into a known structure and scaling its cell"}, "values": {"unscreened_plasma_energy_of_free_electrons_eV": 3.7, "least_unscreened_plasma_energy_over_polarisations_eV": 2.77, "polarisation_of_plasmon_and_onset": "across c", "lowest_plasmon_eV": 10.15, "interband_onset_eV": null, "reflectance_percent": {"450 nm": 55, "550 nm": 52, "633 nm": 52, "650 nm": 52}, "permittivity_at_633_nm": {"ε1": 7.8, "ε2": 23}, "dip_in_reflectance": {"wavelength_nm": 610, "reflectance_percent": 52}, "interband_ε2": {"0.5 eV": 55, "0.75 eV": 37, "1 eV": 34, "1.25 eV": 33, "1.5 eV": 27, "2 eV": 23, "3 eV": 24, "5 eV": 11}, "colour_CIELAB": {"L*": 77, "a*": 1, "b*": -2, "C*": 2}, "sunlight_absorbed_by_an_opaque_piece_percent": 43, "daylight_through_a_10_nm_film_percent": 18, "width_of_hyperbolic_range_eV": 0.0, "absorption_of_a_small_sphere_in_water_um2_per_um3": {"400 to 700 nm": 9.2, "700 to 1350 nm": 4.4}, "mean_interband_ε2_from_800_to_2500_nm": 36}, "ground_state": {"method": "r²SCAN", "program": "dft", "energy_above_hull_meV_per_atom": 4, "magnetic_order": "ferrimagnetic"}, "notes_on_the_results": {"notes": ["The free electrons' plasma energy is 3.70 eV (4.1 across c and 2.8 along c). The plasmon is given for light polarised across c, where the crystal conducts best. That polarisation's ε₁ first rises through zero at 0.87 eV, but with an ε₂ of 32 that is too damped to count as a plasmon. The lowest zero that is sharp, or has little loss, is the plasmon at 10.15 eV.", "For light polarised across c, the ε₂ of the transitions between bands is already over 1 at 0.3 eV, the lowest energy that is looked at, so no onset is given. A clear window, in which it stays under 1 just above the plasmon, is looked for only where the plasmon lies under 5 eV.", "The absorption of a small sphere of it in water has no strong, clear peak between 0.5 and 5 eV, but rises to 35 μm² per μm³ by 5 eV. The sphere's plasmon needs ε₁ near −3.5 and a small ε₂.", "From 0.40 eV to 0.87 eV, ε₁ is negative for one polarisation and positive for another, and that is the widest of several such stretches. But to count as hyperbolic it has to be larger in size than ε₂ in both, and no such range is 0.05 eV wide. Within that stretch it comes nearest at 0.73 eV, where ε is −12 + 36i across c and 16 + 49i along c."]}, "run_times": {"this_property": ["r²SCAN single point with independent-particle optics (8 atoms, 864 k-points, 432-point k-mesh for the optics, 132 bands, k·p interpolation between the k-points, spin-polarised): 4.3 min on 4 vCPUs (Intel Xeon)."]}}